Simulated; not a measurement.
{"formula": "CsMnH3", "space_group": "P6_3/mmc", "property": "altermagnetism and spin splitting", "method": {"name": "r²SCAN", "program": "dft", "known_error": "Its classing of a given order agreed with a second analysis for all 137 antiferromagnets in our tests, so it is as sure as the calculated order and structure."}, "notes": ["These values belong to the calculated collinear order, which may well not be the real one, and another order would have others.", "The remaining notes are on the crystal's structure and ground state.", "r²SCAN can choose the wrong magnetic order, or give one to a crystal that really has none."], "caution": "The crystal's structure or ground state is in some doubt; see the notes after the results.", "structure": {"cell": {"a": 6.381, "c": 5.151}, "sites": [["Cs", "2c", "1/3", "2/3", 0.25], ["Mn", "2a", 0, 0, 0], ["H", "6h", 0.8712, 0.7424, 0.25]], "relaxed_in": "r²SCAN", "starting_structure": "a calculated one, made by putting other elements into a structure from the Materials Project or the Crystallography Open Database and relaxing it with the learned potential PET-OMat"}, "values": {"is_altermagnet": false, "largest_spin_moment_within_a_sphere_μB": 3.56, "best_other_order_less_best_altermagnet_meV_per_magnetic_atom": -1.7}, "ground_state": {"method": "r²SCAN", "program": "dft", "energy_above_hull_meV_per_atom": 11, "magnetic_order": "antiferromagnetic"}, "notes_on_the_results": {"notes": ["In the calculated order, spins are opposed in all of the Mn–Mn pairs at 2.58 Å. The real crystal's pattern can be another.", "It isn't an altermagnet, since a translation takes one spin's atoms to the other's, which makes the two spins' bands the same at every k-point. Of the orders that were searched, the best altermagnet lies 1.7 meV per Mn higher. That compares the best order of each sort on the structure and k-points of the search's rougher runs, and so leaves out what each gains by relaxing. The two oppose about the same shares of the near pairs of spins, so a list of orders by those shares may show them as one.", "The remaining notes are on the crystal's structure and ground state.", "Against the structure on which the magnetic orders were first compared, the lowest one's relaxation strains the crystal by up to 2.8% and shifts atoms by up to 0.06 Å.", "Without a U, the gap in r²SCAN of a compound with moments on an open d shell can be several times too narrow."]}}